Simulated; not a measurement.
{"material": "P6₃/mcm Zr₅Si₃(10-10) on Pm-3m FeCo(110)", "family": "joints between two conductors", "design": {"substrate": "FeCo", "film": "Zr5Si3", "fit": 1}, "method": "One abrupt interface between two stoichiometric slabs in vacuum, at 0 K, with the film strained to the substrate. Indices are on the axes of each space group's standard setting. Each crystal was relaxed beforehand in r²SCAN+rVV10 in VASP. The learned potential PET-MAD ranked its faces and endings, and with D3 chose the arrangement, and but for magnetic metals and some other magnets set the film's thinning and inner displacements and each slab's far face, which DFT holds as they are. r²SCAN+rVV10 in our DFT code (PAW, 480 eV, dipole correction) relaxed up to 6 Å on each side of the interface, and the same atoms of each slab alone, for up to three pairs of endings. The values are those of the pair with the highest work of separation less the cost of its two cuts, which is the potential's less what the bare slabs gain in DFT.", "check_against_measurements": {"summary": "The works were compared with published values for 30 pairs. The 6 pairs of solid elements, whose values rest on estimated surface energies, were 0.27 J/m² off (root mean square), but the 24 of a metal on a carbide, nitride or boride, mostly measured as liquid drops and then raised by 28% (the median by which the solid metals' calculated surface energies exceed their liquids' measured surface tensions), were 1.3 J/m² too high on average, and their differences hardly beat predicting none (1.15 against 1.26 J/m²). The work functions of 41 faces, nearly all of elements, were 0.31 eV off, and 0.11 eV too low on average. Works between other compounds, and the distance, are unchecked. About a fifth of the library was added after this comparison: most of its magnets, ordered alloys and semimetals, every crystal of over 24 atoms, and those with Pr, Nd or a noble gas.", "properties": {"work of separation": {"bar": "missed, with an error in a change of 1.18 J/m², against a bar of 0.45 and 1.44 for predicting no change", "least_change_taken_as_resolved": "1.45 J/m²"}, "contact potential": {"bar": "missed, with an error in a change of 0.41 eV, against a bar of 0.30 and 0.82 for predicting no change", "least_change_taken_as_resolved": "0.45 eV"}}}, "warnings": ["Nothing tests how far the two crystals would react in time, or whether this interface could be grown. Other faces, endings or oxygen contents can give very different values."], "substrate": {"formula": "FeCo", "space_group": "Pm-3m", "lattice_lengths_A": [2.828, 2.828, 2.828], "face": "(110)", "cells_in_the_ending": 1, "outer_planes_before_relaxing": "FeCo, FeCo at 2.0 Å", "on_the_relaxed_bare_face": "each element's outermost atom lies at a depth of 0.0 Å for Fe and 0.1 Å for Co", "bare_work_function_eV": 5.02}, "film": {"formula": "Zr5Si3", "space_group": "P6_3/mcm", "lattice_lengths_A": [7.985, 7.985, 5.552], "face": "(10-10)", "cells_in_the_ending": 1, "outer_planes_before_relaxing": "Si₂, Zr₂ at 0.4 Å, Zr₂ at 0.9 Å, Zr₂Si₂ at 2.7 Å", "on_the_relaxed_bare_face": "each element's outermost atom lies at a depth of 0.0 Å for Si and 0.4 Å for Zr", "note": "The lattice lengths are the unstrained crystal's, and the bare levels the strained film's.", "bare_work_function_eV": 4.43}, "fit": "1 cell of Zr₅Si₃(10-10) on 4 of FeCo(110), with [0001] along [001], in 45.2 Å² and 80 atoms; the film is strained by +1.9% and +0.2% in the plane and −0.4% along its normal", "values": {"work_of_separation_J_per_m2": 4.19, "shortest_distance_across_A": 2.42, "contact_potential_eV": -0.59}, "standard_errors": {}, "definitions": {"work_of_separation_J_per_m2": "The energy to part the interface into two relaxed slabs, with the film still strained.", "shortest_distance_across_A": "The shortest distance between an atom of the substrate and one of the film.", "contact_potential_eV": "The film's work function less the substrate's, on the bare faces that join."}, "search": ["the learned potential PET-MAD, with D3's dispersion, relaxed 30 placings of 3 pairs of endings, and has a work of separation of 4.70 J/m² for this one", "FeCo ends, before relaxing and in one cell of its face, in FeCo, FeCo at 2.0 Å", "Zr₅Si₃ ends, before relaxing and in one cell of its face, in Si₂, Zr₂ at 0.4 Å, Zr₂ at 0.9 Å, Zr₂Si₂ at 2.7 Å", "the potential has no spin, and was given Cr in place of Fe and Ni in place of Co", "in the search, ferromagnetic FeCo kept its bulk's structure throughout"], "other_endings": ["in the same DFT with Zr₅Si₃ ending in Zr₂, Zr₂ at 0.5 Å, Si₂ at 0.9 Å, Si₂ at 2.5 Å, which ranks 0.25 J/m² behind: contact potential −1.51 eV and work of separation 3.95 J/m², with a bare work function of 3.50 eV for Zr₅Si₃ and Zr–Co nearest across (its joined cell's furthest atom, of Si, moved 0.32 Å)", "in the same DFT with Zr₅Si₃ ending in Zr₂Si₂, Zr₂ at 1.8 Å, Zr₂ at 2.3 Å, Si₂ at 2.7 Å, which ranks 0.48 J/m² behind: contact potential −1.27 eV and work of separation 3.74 J/m², with a bare work function of 3.75 eV for Zr₅Si₃ and Si–Co nearest across (its joined cell's furthest atom, of Co, moved 0.28 Å)"], "bonding": "shortest distance across 2.42 Å (Si–Fe, the film's atom first); contacts within 1.17 times their covalent radii and 0.7 Å of both atoms' shortest: Si–Fe 8.8 per nm² at 2.42–2.43 Å, Si–Co 4.4 per nm² at 2.47 Å, Zr–Co 13.3 per nm² at 2.75–2.78 Å, Zr–Fe 17.7 per nm² at 3.00–3.03 Å", "structure": {"cell_A": [[5.656, 0.0, 0.0], [0.0, 7.999, 0.0], [0.0, 0.0, 38.4]], "symbols": "Fe Co Fe Co Fe Co Fe Co Fe Co Fe Co Fe Co Fe Co Fe Co Fe Co Fe Co Fe Co Fe Co Fe Co Fe Co Fe Co Fe Co Fe Co Fe Co Fe Co Fe Co Fe Co Fe Co Fe Co Si Si Zr Zr Zr Zr Zr Zr Si Si Zr Zr Zr Zr Si Si Si Si Zr Zr Zr Zr Zr Zr Si Si Zr Zr Zr Zr Si Si", "substrate_atoms": 48, "positions_from_the_learned_potential_A": [[0.0, 2.0, 7.2], [1.41, 0.0, 7.2], [0.0, 0.0, 9.19], [1.41, 2.0, 9.19], [0.0, 2.0, 11.19], [1.41, 0.0, 11.19], [0.0, 0.0, 13.19], [1.41, 2.0, 13.19], [0.0, 2.0, 15.19], [1.41, 0.0, 15.19], [0.0, 0.0, 17.19], [1.41, 2.0, 17.19], [0.0, 6.0, 7.2], [1.41, 4.0, 7.2], [0.0, 4.0, 9.19], [1.41, 6.0, 9.19], [0.0, 6.0, 11.19], [1.41, 4.0, 11.19], [0.0, 4.0, 13.19], [1.41, 6.0, 13.19], [0.0, 6.0, 15.19], [1.41, 4.0, 15.19], [0.0, 4.0, 17.19], [1.41, 6.0, 17.19], [2.83, 2.0, 7.2], [4.24, 0.0, 7.2], [2.83, 0.0, 9.19], [4.24, 2.0, 9.19], [2.83, 2.0, 11.19], [4.24, 0.0, 11.19], [2.83, 0.0, 13.19], [4.24, 2.0, 13.19], [2.83, 2.0, 15.19], [4.24, 0.0, 15.19], [2.83, 0.0, 17.19], [4.24, 2.0, 17.19], [2.83, 6.0, 7.2], [4.24, 4.0, 7.2], [2.83, 4.0, 9.19], [4.24, 6.0, 9.19], [2.83, 6.0, 11.19], [4.24, 4.0, 11.19], [2.83, 4.0, 13.19], [4.24, 6.0, 13.19], [2.83, 6.0, 15.19], [4.24, 4.0, 15.19], [2.83, 4.0, 17.19], [4.24, 6.0, 17.19], [1.41, 4.42, 31.2], [4.24, 7.58, 31.2], [2.83, 2.0, 30.83], [5.66, 2.0, 30.82], [4.25, 4.99, 30.37], [1.42, 7.01, 30.37], [1.41, 3.97, 28.54], [4.24, 0.03, 28.54], [1.42, 1.08, 28.59], [4.24, 2.92, 28.59], [1.41, 7.01, 26.83], [4.24, 4.99, 26.83], [2.83, 2.0, 26.28], [0.0, 2.0, 26.28], [4.24, 7.56, 25.89], [1.42, 4.44, 25.89], [1.42, 0.44, 24.37], [4.24, 3.56, 24.37], [2.83, 6.0, 23.99], [0.0, 6.0, 23.98], [4.24, 0.99, 23.46], [1.41, 3.01, 23.46], [1.41, 0.03, 21.72], [4.24, 3.97, 21.72], [1.42, 5.08, 21.7], [4.25, 6.92, 21.7], [1.41, 3.13, 19.69], [4.24, 0.87, 19.7], [2.83, 6.0, 19.47], [0.0, 6.0, 19.47], [4.24, 3.56, 19.09], [1.41, 0.45, 19.09]], "relaxed_positions_A": [[0.0, 2.0, 7.2], [1.41, 0.0, 7.2], [0.0, 0.0, 9.19], [1.41, 2.0, 9.19], [0.0, 2.0, 11.19], [1.41, 0.0, 11.19], [0.0, 0.0, 13.19], [1.41, 2.0, 13.19], [-0.0, 2.0, 15.2], [1.41, -0.0, 15.18], [-0.05, -0.0, 17.2], [1.41, 1.98, 17.18], [0.0, 6.0, 7.2], [1.41, 4.0, 7.2], [0.0, 4.0, 9.19], [1.41, 6.0, 9.19], [0.0, 6.0, 11.19], [1.41, 4.0, 11.19], [-0.0, 4.0, 13.19], [1.41, 6.0, 13.18], [0.0, 6.0, 15.16], [1.41, 4.0, 15.18], [0.05, 4.01, 17.2], [1.41, 6.02, 17.11], [2.83, 2.0, 7.2], [4.24, 0.0, 7.2], [2.83, 0.0, 9.19], [4.24, 2.0, 9.19], [2.83, 2.0, 11.19], [4.24, 0.0, 11.19], [2.83, 0.0, 13.19], [4.24, 2.0, 13.19], [2.83, 2.0, 15.2], [4.24, 0.0, 15.18], [2.88, -0.0, 17.2], [4.24, 2.03, 17.18], [2.83, 6.0, 7.2], [4.24, 4.0, 7.2], [2.83, 4.0, 9.19], [4.24, 6.0, 9.19], [2.83, 6.0, 11.19], [4.24, 4.0, 11.19], [2.83, 4.0, 13.19], [4.24, 6.0, 13.18], [2.83, 6.0, 15.16], [4.24, 4.0, 15.18], [2.78, 4.01, 17.2], [4.24, 5.98, 17.11], [1.41, 4.41, 31.22], [4.24, 7.58, 31.22], [2.83, 2.0, 30.84], [5.65, 2.0, 30.84], [4.24, 4.99, 30.38], [1.41, 7.01, 30.38], [1.41, 3.97, 28.55], [4.24, 0.03, 28.55], [1.41, 1.07, 28.6], [4.24, 2.92, 28.6], [1.41, 7.01, 26.84], [4.24, 4.99, 26.84], [2.83, 2.0, 26.29], [-0.0, 2.0, 26.29], [4.24, 7.56, 25.91], [1.41, 4.44, 25.91], [1.41, 0.44, 24.39], [4.24, 3.56, 24.39], [2.83, 6.0, 24.0], [-0.0, 6.0, 24.0], [4.24, 0.99, 23.47], [1.41, 3.0, 23.47], [1.41, 0.02, 21.72], [4.24, 3.98, 21.72], [1.41, 5.06, 21.71], [4.24, 6.94, 21.71], [1.41, 3.11, 19.72], [4.24, 0.89, 19.72], [2.83, 6.0, 19.48], [-0.0, 6.0, 19.48], [4.24, 3.6, 19.09], [1.41, 0.4, 19.09]], "largest_force_eV_per_A": 0.061}, "run_times": ["structure search with the learned potential PET-MAD and D3 (80 atoms): 194 s on 16 vCPUs (AMD EPYC).", "r²SCAN+rVV10 relaxation of a slab in our DFT code, 7 runs (32 to 80 atoms): 28 to 1,524 s each on 16 vCPUs (AMD EPYC, Intel Xeon).", "r²SCAN+rVV10 single point of a slab in our DFT code, 7 runs (32 to 80 atoms): 18 to 613 s each on 16 vCPUs (AMD EPYC, Intel Xeon)."]}